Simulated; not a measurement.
{"formula": "Rb3Np2HfS6", "space_group": "C2/m", "property": "band gap", "method": {"name": "HSE06, without phonons or spin–orbit coupling", "program": "dft", "known_error": "In our tests HSE06 left no gap in two magnets that are measured to have one of about 1 eV or more."}, "notes": ["The calculation keeps the crystal's symmetry, so it could miss a gap that needs orbitals or charges to order, or atoms to pair.", "The remaining notes are on the crystal's structure and ground state.", "A partly filled 5f shell has several states in r²SCAN, and a calculation can end in one that is up to 0.1 eV per atom above the lowest, with another gap and another ranking of the magnetic orders. In our tests, r²SCAN's volumes for metals with moments on uranium, plutonium or americium ran from 6% too small to 15% too large.", "The ground state's moments on neptunium are the spins alone, without the orbital moments that spin–orbit coupling brings. The real moments on neptunium, and their order, may be quite different, and in many such metals they vanish.", "r²SCAN+rVV10 can give a metal moments that are too large, or that the real one lacks, and can choose the wrong order."], "caution": "The crystal's structure or ground state is in some doubt; see the notes after the results.", "structure": {"cell": {"a": 6.923, "b": 12.02, "c": 7.959, "beta": 106.99}, "sites": [["Rb", "2a", 0, 0, 0], ["Rb", "4g", 0, 0.3286, 0], ["Np", "4h", 0, 0.1664, 0.5], ["Hf", "2d", 0, 0.5, 0.5], ["S", "4i", 0.2551, 0, 0.6952], ["S", "8j", 0.2196, 0.3449, 0.6937]], "relaxed_in": "r²SCAN+rVV10", "starting_structure": "a calculated one from the Alexandria database"}, "values": {"band_gap_eV": 0.0}, "ground_state": {"method": "r²SCAN+rVV10", "program": "dft", "energy_above_hull_meV_per_atom": 38, "band_gap_eV": 0.0, "band_gap_with_spin_orbit_eV": 0.0, "magnetic_order": "antiferromagnetic"}, "notes_on_the_results": {"notes": ["The remaining notes are on the crystal's structure and ground state.", "The ground state's Fermi level lies about 0.4 eV above a gap of about 0.7 eV, with 2 electrons between them for every 24 atoms. DFT can miss strong correlation in the 5f bands of neptunium, so the real states at the Fermi level may be quite different."]}, "run_times": {"this_property": ["HSE06 single point with band energies, with its SCF unconverged, 2 runs (24 atoms, 24 k-points, bands at 6 k-points, spin-polarised): 4.8 to 9.0 min each on 32 vCPUs (Intel Xeon).", "PBEsol+U single point, 3 runs (24 atoms, 6 k-points, spin-polarised): 50 s to 5.0 min each on 4 vCPUs (Intel Xeon), summing to 7.8 min.", "PBEsol+U single point (24 atoms, 6 k-points, spin-polarised): 4.0 min on 16 vCPUs (Intel Xeon).", "PBEsol+U search for the lowest filling of the orbitals (24 atoms, 6 k-points, spin-polarised, light settings): 16 min on 4 vCPUs (Intel Xeon).", "HSE06 single point with band energies (24 atoms, 24 k-points, bands at 6 k-points, spin-polarised): 36 min on 32 vCPUs (Intel Xeon).", "Together these used 29 vCPU-hours."]}}